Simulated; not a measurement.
{"formula": "LaYSn6", "space_group": "P4/mmm", "property": "Mössbauer parameters", "of": {"nucleus": "119Sn"}, "method": {"name": "r²SCAN", "program": "dft", "known_error": "In our tests its isomer shifts missed 27 measured ones by 0.12 mm/s on average, and its splittings were typically a quarter off, and too large for tin(II)."}, "notes": ["The parameters are for atoms at rest. Velocities are for the γ ray of 23.87 keV. The splitting has the sign of eQVzz, for the excited level's tabulated quadrupole moment Q of −132 mb (Stone, IAEA, INDC(NDS)-0833, 2021). A site's number counts its element's sites in the structure's order.", "The isomer shift is against CaSnO₃ or SnO₂, from the density at the nucleus by a straight line that is fitted to the measured shifts of 27 sites. How well it ranks similar crystals hasn't been tested.", "Spin–orbit coupling is left out, which can move the gradients at and beside Sn. In our tests it moved some heavy elements' by next to nothing, and Bi's in Bi₂Se₃ by over half.", "The remaining notes are on the crystal's structure and ground state.", "r²SCAN puts grey tin, the reference for Sn, about 0.1 eV per atom too far below white tin, the metal (against the real difference in Mehl et al., arXiv:2010.07168). So a metal's formation energy can be about 0.1 eV too high for each Sn atom, as our fit to measured intermetallics also finds, with a wide scatter. That changes its energy above the hull only where elemental Sn is a competing phase."], "values": {"sites": {"Sn1": {"isomer_shift_mm_per_s": 2.51, "quadrupole_splitting_mm_per_s": -1.58, "Vzz_1e21_V_per_m2": 19.1, "asymmetry": 0, "Vzz_axis": "along c"}, "Sn2": {"isomer_shift_mm_per_s": 2.45, "quadrupole_splitting_mm_per_s": -1.03, "Vzz_1e21_V_per_m2": 12.4, "asymmetry": 0, "Vzz_axis": "along c"}, "Sn3": {"isomer_shift_mm_per_s": 2.49, "quadrupole_splitting_mm_per_s": -1.41, "Vzz_1e21_V_per_m2": 17.0, "asymmetry": 0.02, "Vzz_axis": "at right angles to c"}}, "mean_isomer_shift_mm_per_s": 2.48}, "structure": {"cell": {"a": 4.766, "c": 9.43}, "sites": [["La", "1a", 0, 0, 0], ["Y", "1b", 0, 0, 0.5], ["Sn", "1c", 0.5, 0.5, 0], ["Sn", "1d", 0.5, 0.5, 0.5], ["Sn", "4i", 0, 0.5, 0.2568]], "relaxed_in": "r²SCAN", "starting_structure": "a calculated one from the Alexandria database"}, "ground_state": {"method": "r²SCAN", "program": "dft", "energy_above_hull_meV_per_atom": 38, "magnetic_order": "none"}, "notes_on_the_results": {"notes": ["By Löwdin's projections, Sn1's valence shell holds 1.53 s and 2.51 p electrons, of which the p orbital along the axis of Vzz holds 0.71 electrons, and the two across it 0.90 each on average; Sn2's valence shell holds 1.53 s and 2.55 p electrons, of which the p orbital along the axis of Vzz holds 0.74 electrons, and the two across it 0.91 each on average; Sn3's valence shell holds 1.53 s and 2.53 p electrons, of which the p orbital along the axis of Vzz holds 0.71 electrons, and the two across it 0.91 each on average. These counts move charge from anions to cations, so they compare only between sites with like neighbours, and to about 0.03 electron. In our tests an imbalance of under 0.2 electron followed the gradient poorly. In a few test crystals an s electron was worth about +3.6 mm/s of shift, and a p electron −0.4."]}, "run_times": {"this_property": ["r²SCAN single point with electric field gradients (8 atoms, 1,728 k-points): 13 s on 16 vCPUs (AMD EPYC).", "r²SCAN single point with electric field gradients (8 atoms, 968 k-points): 26 s on 4 vCPUs (AMD EPYC).", "r²SCAN single point (8 atoms, 432 k-points): 17 s on 4 vCPUs (AMD EPYC).", "Together these used 6.3 vCPU-minutes."]}}